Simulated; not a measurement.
{"step": "CO2* → CO* + O*", "face": "Mo(110)", "about": "Part of a network of reactions for the thermal atomic layer deposition of Mo on itself. The slab was cut from the crystal at rev-vdW-DF2's lattice (a = 3.149 Å), and is 6.7 Å thick, with its lowest 50% of atoms held. In rev-vdW-DF2's tests of this slab with Cl, CO and an adatom, a finer k-mesh than the energies' moved an energy of adsorption by up to 0.03 eV (1.5%), a wider cell (where the site was the same) by 0.02 eV (0.8%), and more held layers by 0.02 eV (0.9%), where the percentages are of those energies' mean size. ", "method": "Plane-wave PAW DFT in our DFT code. rev-vdW-DF2 made the structures and vibrations, from starts that learned potentials proposed, and r²SCAN+rVV10, optB88-vdW and RPBE are single points on those structures. optB88-vdW is close kin to rev-vdW-DF2, so their agreement shows little, and RPBE has no dispersion, so it binds large fragments too weakly. A star marks what is adsorbed. Each fragment is alone in its cell on a clean face, where a film that grows is crowded and rough. Energies are electronic, with no zero-point energy unless they say so. The slab is Mo64, with its lowest 32 atoms held, in a cell of 1.12 nm² by 22.5 Å, with a dipole correction. Its k-mesh is 2×2 shifted for structures and 3×3 for energies, which are extrapolated from a Gaussian smearing of 0.2 eV. Each energy had a search for lower electronic states. rev-vdW-DF2's also tested for a magnet, and the other methods have spin only where it found one. Wavenumbers are with the slab held still, so by the reduced mass the stretch of a bond to one of its atoms is too low, by up to about half where that atom is much the lighter. Reactants and products are each at their lowest found, and apart, from runs that aren't among those timed here. Free molecules and solids were relaxed in rev-vdW-DF2 too, in cells and meshes of their own, and each method has one cutoff for them and the slab. Atoms count as bonded within 1.22 times the sum of their covalent radii plus 0.1 Å, and hollows of different stacking aren't told apart.", "search": "The learned potential PET-MAD began 18 scans and 40 guesses with the bonds half made, and refined the lowest, which it also tried at 24 other places. Another learned potential climbed from 32 copies of the lowest tops. DFT tried 3 of the lowest paths, and a lower one may exist. Moves between sites and conformers are taken to be faster than the step. One calculator jumped between all these structures, which is the likely cause of any warning on its trajectory's energy.", "known_errors": ["Against 15 barriers of small molecules on Ru, Rh, Ir and NiAl, derived from measurements (three are those of functionals that match molecular beams, one of them RPBE), the mean absolute error was 0.41 eV (46% of the mean size) in rev-vdW-DF2, 0.50 (55%) in r²SCAN+rVV10, 0.35 (39%) in optB88-vdW and 0.16 (18%) in RPBE. On average rev-vdW-DF2 put the 7 from the gas 0.56 eV (77%) too low, the 5 splittings on the surface 0.29 eV (31%) too low and the 3 recombinations 0.28 eV (22%) too high. In rev-vdW-DF2, 29 differences between them of over 0.2 eV (0.87 on average) were 58% off, and 86% had the right sign. So rev-vdW-DF2 missed our pass mark (0.2 eV and 25%, with differences under 50% off and 85% right in sign). RPBE met it. Trends between faces are barely tested. No measured case had a halogen, a precursor or a large ligand, or was on Mo or a silicide.", "A random 162 steps were searched again on PET-MAD alone, about three times as hard and from another seed. In rev-vdW-DF2 its top was over 0.1 eV lower (about 14% of a typical barrier) in 24, and that much higher in 11. Only 10 of the lower ones were converged saddles that lead to the products, and those were at most 0.5 eV lower.", "As a test of the program alone, VASP made r²SCAN+rVV10 single points on the same structures for 1099 steps of smaller fragments without spin. Its barriers differed from our DFT code's by a mean 0.004 eV (0.6% of their mean size), and by at most 0.03."], "outcome": "The top is a saddle that was converged on DFT's forces, with a negative curvature along its mode. DFT relaxations from its two sides gave the structures before and after it. Those could stop at 0.05 eV/Å, so either may be a shelf and no true minimum.", "top_above_the_reactants_eV": {"rev-vdW-DF2": 0.27, "r²SCAN+rVV10": 0.3, "optB88-vdW": 0.24, "RPBE": 0.19, "range": "0.11 eV, 44% of their mean size (0.06 eV without RPBE)"}, "top_above_the_free_molecule_eV": {"rev-vdW-DF2": -1.29, "r²SCAN+rVV10": -1.47, "optB88-vdW": -1.3, "RPBE": -0.39, "range": "1.08 eV, 97% of their mean size (0.18 eV without RPBE)", "signs": "agree"}, "reaction_energy_eV": {"rev-vdW-DF2": -1.47, "r²SCAN+rVV10": -1.56, "optB88-vdW": -1.51, "RPBE": -1.58, "range": "0.11 eV, 7% of their mean size (0.09 eV without RPBE)", "signs": "agree"}, "rates": {"about": "By transition-state theory, at kT/h over the highest in free energy of the top and the two sides, with no tunnelling, diffusion or count of equivalent paths. Where two fragments meet, a constant is per site, and is to be multiplied by both coverages. The adsorbate's atoms vibrate harmonically on a rigid slab, with imaginary modes and those under 50 cm⁻¹ raised to that, which understates the entropy of what is loosely bound.", "°C": [200, 300, 400], "forward": {"rev-vdW-DF2_zero_point_change_to_the_top_eV": -0.05, "rev-vdW-DF2_prefactor_over_the_top_at_300_°C_per_s": "2.1e+13", "log10_rate_constant_per_s": {"rev-vdW-DF2": [11.0, 11.4, 11.8], "r²SCAN+rVV10": [10.6, 11.2, 11.5], "optB88-vdW": [11.2, 11.7, 12.0], "RPBE": [11.8, 12.1, 12.3], "range": [1.2, 0.9, 0.8], "range_without_RPBE": [0.6, 0.5, 0.5]}}, "backward": {"rev-vdW-DF2_zero_point_change_to_the_top_eV": -0.01, "rev-vdW-DF2_prefactor_over_the_top_at_300_°C_per_s": "3.2e+12", "log10_rate_constant_per_s": {"rev-vdW-DF2": [-5.9, -2.7, -0.4], "r²SCAN+rVV10": [-7.2, -3.8, -1.3], "optB88-vdW": [-6.1, -2.8, -0.5], "RPBE": [-6.2, -2.9, -0.6], "range": [1.3, 1.1, 0.9], "range_without_RPBE": [1.3, 1.1, 0.9]}}, "from_the_gas": {"about": "Of an ideal gas that is trapped at every collision, and then either leaves or takes this step, on 15 sites a nm².", "collisions_per_site_and_s_at_10_Pa": [12000.0, 11000.0, 10000.0], "log10_chance_per_collision": {"rev-vdW-DF2": [0.0, 0.0, 0.0], "r²SCAN+rVV10": [0.0, 0.0, 0.0], "optB88-vdW": [0.0, 0.0, 0.0], "RPBE": [0.0, -0.1, -0.3], "range": [0.0, 0.1, 0.3], "range_without_RPBE": [0.0, 0.0, 0.0]}}}, "in_rev-vdW-DF2": {"apart": {"CO2*": "O to 2 Mo (×2); C to 2 Mo", "CO*": "C to 2 Mo; O to 1 Mo", "O*": "O to 3 Mo"}, "along_the_path": {"before": {"eV_against_the_top_on_the_structures_mesh": -0.24, "parting_C2–O3_Å": 1.38, "bonded": "O to 1 Mo; C to 3 Mo; O to 2 Mo"}, "top": {"eV_against_the_top_on_the_structures_mesh": 0.0, "parting_C2–O3_Å": 1.66, "bonded": "O to 1 Mo; C to 2 Mo; O to 2 Mo"}, "after": {"eV_against_the_top_on_the_structures_mesh": -1.79, "parting_C2–O3_Å": 3.4, "bonded": "O to 1 Mo; C to 3 Mo; O to 3 Mo"}}, "at_the_top": {"bonds_to_the_slab_Å": {"O1–Mo(s)": [2.33], "C2–Mo(s)": [2.06, 2.31], "O3–Mo(s)": [2.06, 2.13]}, "own_bonds_Å": {"O1–C2": 1.23, "C2–O3": 1.66}, "bader_charge_e": -1.43, "bader_charges_e": {"O1": -1.13, "C2": 0.64, "O3": -0.95}, "work_function_eV": {"clean": 4.84, "with_it": 5.1}, "d_band_centre_of_the_bonded_atoms_when_clean_eV": -0.21, "largest_move_of_a_slab_atom_Å": 0.15, "wavenumbers_cm-1": "379i 128 177 209 322 386 426 616 1503", "structure_Å": "O1 0.00 0.00 2.31; C2 -0.45 0.91 1.62; O3 -2.11 0.96 1.51; Mo(s) 0.61 -0.49 0.11; Mo(s) -0.32 2.21 0.02; Mo(s) -2.22 -0.47 0.04; Mo(s) -3.14 2.16 0.08"}}, "notes": ["No barrier was sought between the gas and its adsorbed state."], "run_times": ["a search for a fragment's poses with the learned potential PET-MAD (67 atoms): 138 s on 16 vCPUs (AMD EPYC).", "a search for a step's saddles with the learned potential PET-MAD (67 atoms): 325 s on 16 vCPUs (AMD EPYC).", "rev-vdW-DF2 search for a saddle and its ends in our DFT code, with the learned potential PET-MAD choosing the steps (67 atoms): 899 s on 16 vCPUs (AMD EPYC).", "rev-vdW-DF2 relaxation of a slab in our DFT code (64 atoms): 29 s on 16 vCPUs (AMD EPYC).", "rev-vdW-DF2 single point on a slab in our DFT code, with a search for lower electronic states, 3 runs (64 to 67 atoms): 19 to 242 s each on 16 vCPUs (AMD EPYC).", "r²SCAN+rVV10 single point on a slab in our DFT code, with a search for lower electronic states, 2 runs (64 to 67 atoms): 123 to 170 s each on 16 vCPUs (AMD EPYC).", "optB88-vdW single point on a slab in our DFT code, with a search for lower electronic states, 2 runs (64 to 67 atoms): 37 to 39 s each on 16 vCPUs (AMD EPYC).", "RPBE single point on a slab in our DFT code, with a search for lower electronic states, 2 runs (64 to 67 atoms): 32 to 40 s each on 16 vCPUs (AMD EPYC).", "searches for saddles and their ends with a learned potential, and not DFT (67 atoms): 18 s on one shared H100.", "rev-vdW-DF2 force constants of an adsorbate by finite differences in our DFT code (67 atoms): 367 s on 16 vCPUs (AMD EPYC)."]}